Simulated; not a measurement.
{"formula": "YCo3Zn2", "space_group": "P6/mmm", "property": "relaxed structure and formation energy", "method": {"name": "r²SCAN", "program": "dft", "known_error": "On magnetic metals in our tests, it missed measured formation enthalpies by 0.08 eV per atom and volumes by 2% on average. Its competing phases and elements may have used any of our builds. Put on one zero, their energies agreed within 0.13 meV per atom in nine of ten, but about one magnetic run in fifty ended in another state."}, "notes": ["The hull is built from a list of measured and predicted phases of these elements, in the same method. Most of those were relaxed by a learned potential and then loosely by DFT, which in a few left the potential's cell as it was.", "In our tests the cohesive energies of 22 transition metals missed by 0.4 eV per atom on average, and a compound carries its elements' errors in proportion.", "The states at the Fermi level are averaged over about 0.1 eV.", "The formation energy is relative to hcp Y (ferromagnetic in r²SCAN, unlike the real metal; the moments lower that metal by about 40 meV per Y atom), ferromagnetic fcc Co (lower in r²SCAN than its usual form) and hcp Zn.", "Our list of phases has no other structure of this formula, so none was compared.", "r²SCAN puts the magnetic metals Cr, Fe and Co too low in energy beside many of their compounds, so one that has been made can seem unstable, most of all where that element is among its competing phases. In our tests, the formation energies of CoSb, Co₂P, Zr₂Co, HfCo₂, FeGe, FeSi and Cr₃Si lay about 0.1 to 0.2 eV per atom above measured ones, but those of Pt's alloys with Cr or Fe (CrPt₃, FePt, FePt₃ and Fe₃Pt) lay about as far below.", "r²SCAN can give a metal moments that are too large, or that the real one lacks, and can choose the wrong order."], "structure": {"cell": {"a": 5.001, "c": 4.074}, "sites": [["Y", "1a", 0, 0, 0], ["Co", "3g", 0.5, 0, 0.5], ["Zn", "2c", "1/3", "2/3", 0]], "relaxed_in": "r²SCAN", "before_relaxation": {"source": "a guess, made by putting other elements into a known structure and scaling its cell", "space_group": "P6/mmm", "cell": {"a": 5.248, "c": 3.802}, "sites": [["Y", "1a", 0, 0, 0], ["Co", "3g", 0.5, 0, 0.5], ["Zn", "2c", "1/3", "2/3", 0]]}}, "values": {"formation_energy_eV_per_atom": -0.17, "energy_above_hull_meV_per_atom": 56, "cohesive_energy_eV_per_atom": 3.71, "band_gap_eV": 0.0, "states_at_fermi_level_per_eV_per_atom": 0.34, "unenhanced_sommerfeld_coefficient_mJ_per_K2_per_mol_of_atoms": 0.81, "density_g_per_cm3": 7.46, "volume_Å3_per_atom": 14.71, "magnetic_order": "ferromagnetic", "kind_of_order_is_decided_in_this_method": true, "net_moment_μB_per_formula_unit": 4.12, "dimensions_of_bonding": 3, "is_polar": false, "nearest_neighbours_Å": {"Co–Zn": 2.5, "Y–Zn": 2.89}, "neighbours": {"Y": "6 Zn at 2.89 Å and 12 Co at 3.23 Å", "Co": "4 Zn at 2.50 Å, 4 Co at 2.50 Å and 4 Y at 3.23 Å [icosahedron]", "Zn": "6 Co at 2.50 Å, 3 Y at 2.89 Å and 3 Zn at 2.89 Å"}, "lowest_mixture_of_other_formulas": [{"formula": "YZn2", "space_group": "Imma", "share_of_atoms": 0.5, "formation_energy_eV_per_atom": -0.453, "structure_is_by_analogy": true}, {"formula": "Co", "share_of_atoms": 0.5}], "energy_above_that_mixture_meV_per_atom": 56}, "notes_on_the_results": {"notes": ["DFT reaches this structure both by itself and after a learned potential has taken the relaxation's first steps. No distortion of lower symmetry was looked for, except any that an order of spins or orbitals brings, so the crystal may be unstable against one."]}, "run_times": {"relaxation_and_ground_state": ["The learned potential PET-OMat, first guess at the structure, which DFT may not use (6 atoms): 14 s on 4 vCPUs (AMD EPYC).", "r²SCAN single point, 8 runs: from 8 s (6 atoms, 150 k-points, spin-polarised) to 23 s (6 atoms, 640 k-points, spin-polarised, light settings) on 4 vCPUs (AMD EPYC), summing to 1.9 min.", "r²SCAN single point, 8 runs (spin-polarised): from 9 s (12 atoms, 320 k-points, light settings) to 38 s (24 atoms, 300 k-points) on 16 vCPUs (AMD EPYC), summing to 2.5 min.", "r²SCAN relaxation, 5 runs (spin-polarised): from 8 s (6 atoms, 640 k-points, 5 steps) to 74 s (24 atoms, 300 k-points, 6 steps) on 16 vCPUs (AMD EPYC), summing to 3.0 min.", "r²SCAN relaxation, 2 runs (6 atoms, spin-polarised): 12 s (252 k-points, 2 steps) and 14 s (175 k-points, 5 steps) on 4 vCPUs (AMD EPYC).", "r²SCAN single point with band energies (6 atoms, 1,200 k-points, bands at 209 k-points, spin-polarised): 12 s on 16 vCPUs (AMD EPYC).", "Together these used 1.7 vCPU-hours."]}}